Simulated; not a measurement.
{"fragment": "Al(CH3CH(CH2)CH3)", "formula": "AlC4H9", "abbreviations": {"CH3CH(CH2)CH3": "isobutyl, C4H9"}, "face": "Al₃Ti(110)", "about": "Part of a network of reactions for the thermal atomic layer deposition of Al3Ti on itself. The slab was cut from the crystal at rev-vdW-DF2's lattice (a = 3.833, c = 8.610 Å), and is 8.1 Å thick, with its lowest 57% of atoms held and Al outermost. In rev-vdW-DF2 it had the lowest surface energy of 23 endings of 9 low-index faces that aren't polar, each in its smallest cell, at chemical potentials midway between those of the film's equilibria with its two neighbouring solids. In rev-vdW-DF2's tests of this slab with Cl, CO and an adatom, a finer k-mesh than the energies' moved an energy of adsorption by up to 0.03 eV (1.9%), a wider cell (where the site was the same) by 0.007 eV (0.5%), and more held layers by 0.07 eV (4.5%), where the percentages are of those energies' mean size.", "method": "Plane-wave PAW DFT. rev-vdW-DF2 made the structures and vibrations, from starts that learned potentials proposed, and r²SCAN+rVV10, optB88-vdW and RPBE are single points on those structures. optB88-vdW is close kin to rev-vdW-DF2, so their agreement shows little, and RPBE has no dispersion, so it binds large fragments too weakly. A star marks what is adsorbed. Each fragment is alone in its cell on a clean face, where a film that grows is crowded and rough. Energies are electronic, with no zero-point energy unless they say so. The slab is Al66Ti18, with its lowest 48 atoms held, in a cell of 1.40 nm² by 27.5 Å, with a dipole correction. Its k-mesh is 2×2 shifted for structures and 3×3 shifted for energies, which are extrapolated from a Gaussian smearing of 0.2 eV. Each energy had a search for lower electronic states. rev-vdW-DF2's also tested for a magnet, and the other methods have spin only where it found one. Free molecules and solids were relaxed in rev-vdW-DF2 too, in cells and meshes of their own, and each method has one cutoff for them and the slab. Atoms count as bonded within 1.22 times the sum of their covalent radii plus 0.1 Å, and hollows of different stacking aren't told apart. Wavenumbers are with the slab held still, so by the reduced mass the stretch of a bond to one of its atoms is too low, by up to about half where that atom is much the lighter.", "search": "The learned potential PET-MAD relaxed 112 starts, which were made by docking it at random sites. It then tried 96 changes to the lowest. Another learned potential relaxed 144 more starts. DFT relaxed 5 of the proposed structures.", "known_errors": ["Against 9 binding energies of H, O and small molecules on Ru, Rh and Ir, derived from measurements, the mean absolute error was 0.33 eV (29% of the mean size) in rev-vdW-DF2, 0.49 (43%) in r²SCAN+rVV10, 0.33 (29%) in optB88-vdW and 0.29 (25%) in RPBE. In rev-vdW-DF2, all of them were too strong. RPBE's error is mostly that of NH₃ and two alkanes, which it binds too weakly or not at all. In rev-vdW-DF2, 7 differences between them of over 0.2 eV (0.61 on average) were 25% off, and 100% had the right sign. So rev-vdW-DF2 missed our pass mark (0.2 eV and 25%, with differences under 50% off and 85% right in sign). Trends between faces are barely tested. No measured case had a halogen, a precursor or a large ligand, or was on Mo or a compound.", "In all 26 whole reactions that were checked against tabulated enthalpies (of metal halides, carbonyls and RuO₄), all four methods put the way from the gaseous precursor to the film too far uphill, by a mean 1.6 to 1.9 eV a molecule (47% to 57% of the mean size). Their spread doesn't show this error, and how it's shared among the steps is unknown.", "A random 75 early fragments were searched again, about three times as hard and from another seed. In rev-vdW-DF2 that found a state over 0.1 eV lower (3% of a mean formation energy) in 6 of them, by at most 0.8 eV. The larger ones among them had had about 50 to 65 starts on PET-MAD, where later ones have 112."], "first_starts_that_became_something_else_on_PET-MAD": {"Al* + CH3CH(CH2)CH3*": 1}, "formation_energy_eV": {"reaction": "Al(solid) + 4 CH4(g) → Al(CH3CH(CH2)CH3)* + 3.5 H2(g)", "rev-vdW-DF2": 1.78, "r²SCAN+rVV10": 2.05, "optB88-vdW": 1.69, "RPBE": 2.81, "range": "1.12 eV, 54% of their mean size (0.36 eV without RPBE)", "signs": "agree"}, "in_rev-vdW-DF2": {"bonded": "Al to 4 Al and 1 Ti", "bonds_to_the_slab_Å": {"Al1–Ti(s)": [2.57], "Al1–Al(s)": [2.9, 2.92, 2.92, 2.93]}, "own_bonds_Å": {"Al1–C2": 1.99, "C2–C5": 1.54, "C5–C7": 1.53, "C5–C11": 1.53}, "bader_charge_e": -0.08, "bader_charges_e": {"Al1": 0.64, "C2": -0.68, "C5": 0.09, "C7": 0.01, "C11": 0.02}, "work_function_eV": {"clean": 4.3, "with_it": 4.02}, "d_band_centre_of_the_bonded_atoms_when_clean_eV": 1.23, "largest_move_of_a_slab_atom_Å": 0.07, "wavenumbers_cm-1": "38 46 57 79 104 145 170 216 237 272 342 364 481 584 638 787 893 939 944 993 1000 1148 1157 1178 1283 1314 1347 1363 1387 1420 1433 1436 1451 2871 2885 2896 2907 2944 2965 2970 2999 3003", "poses_and_their_eV_above_it_on_the_structures_mesh": [["Al to 4 Al and 1 Ti", 0.0], ["Al to 5 Al", 0.12]], "structure_Å": "Al1 0.00 0.00 1.29; C2 0.05 -0.09 3.28; H3 1.04 0.27 3.60; H4 0.02 -1.16 3.54; C5 -1.06 0.66 4.03; H6 -0.95 0.44 5.11; C7 -2.45 0.18 3.61; H8 -3.25 0.67 4.19; H9 -2.55 -0.91 3.74; H10 -2.63 0.40 2.54; C11 -0.94 2.18 3.86; H12 -1.69 2.71 4.46; H13 -1.08 2.47 2.81; H14 0.06 2.54 4.17; Ti(s) -0.02 0.01 -1.28; Al(s) 1.38 2.21 -0.02; Al(s) -1.42 -2.19 -0.02; Al(s) -1.41 2.20 -0.04; Al(s) 1.37 -2.19 -0.02"}, "run_times": ["a search for a fragment's poses with the learned potential PET-MAD (98 atoms): 810 s on 16 vCPUs (Intel Xeon).", "relaxations with a learned potential, and not DFT (98 atoms): 39 s on one shared H100.", "rev-vdW-DF2 relaxation of a slab, 6 runs (84 to 98 atoms): 22 to 736 s each on 16 vCPUs (AMD EPYC, Intel Xeon).", "rev-vdW-DF2 single point on a slab, with a search for lower electronic states, 3 runs (84 to 98 atoms): 15 to 316 s each on 16 vCPUs (AMD EPYC, Intel Xeon).", "r²SCAN+rVV10 single point on a slab, with a search for lower electronic states, 2 runs (84 to 98 atoms): 85 to 156 s each on 16 vCPUs (AMD EPYC).", "optB88-vdW single point on a slab, with a search for lower electronic states, 2 runs (84 to 98 atoms): 29 to 41 s each on 16 vCPUs (AMD EPYC).", "RPBE single point on a slab, with a search for lower electronic states, 2 runs (84 to 98 atoms): 21 to 106 s each on 16 vCPUs (AMD EPYC, Intel Xeon).", "rev-vdW-DF2 force constants of an adsorbate by finite differences in the DFT code, 3 runs (98 atoms): 305 to 575 s each on 16 vCPUs (AMD EPYC, Intel Xeon)."]}